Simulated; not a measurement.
{"formula": "Sr4Ta2O9", "space_group": "P6_3/m", "property": "Seebeck coefficient against doping and temperature", "of": {"carriers": "electrons"}, "method": {"name": "Boltzmann equation at a constant relaxation time, on r²SCAN's bands with spin–orbit coupling", "program": "The DFT code and BoltzTraP2 26.3.1", "known_error": "In our only tests with gaps over 1 eV in r²SCAN, on three oxides and TiCoSb, whose gaps reach 2.2 eV, it fell short of all 14 measured coefficients, typically by a third. Our checks add no k-points between the lines that a note describes, so a value can occasionally be off by several times what they show, above all where many bands cross near an edge, as in a supercell."}, "notes": ["Each mass is that of one parabolic band with as many electrons and the same conductivity or Seebeck coefficient.", "The values without an axis are for grains of all orientations side by side.", "While one sign of carrier conducts, the coefficient depends on how the relaxation time changes with energy, and not on its length. The second set of values has scattering in proportion to the density of states, which in doped crystals missed measurements by more, nearly always falling short, and sometimes had the wrong sign.", "The highest power factor is sought among the dopings of 10¹⁷ to 10²¹ per cm³ that give the coefficient the carriers' own sign, and leave the Fermi level within 0.5 eV of the gap.", "Doping only moves the Fermi level in the static crystal's bands, which is crude at 10²¹ per cm³. Phonon drag and polarons are left out, and whether the crystal can be so doped or so heated isn't calculated.", "The remaining notes are on the crystal's structure and ground state.", "In a wide-gap oxide of Ti, V, Nb, Ta, Mo or W, the gap in r²SCAN is typically 0 to 15% below the measured edge of absorption, by our tests."], "values": {"net_doping_per_cm3": [1e+18, 1e+19, 1e+20, 1e+21], "seebeck_coefficient_microvolt_per_K": {"300 K": [-513, -317, -142, -48], "600 K": [-630, -432, -242, -92], "900 K": [-697, -499, -304, -126]}, "seebeck_coefficient_with_scattering_by_density_of_states_microvolt_per_K": {"300 K": [-448, -253, -75, 44], "600 K": [-552, -354, -162, -2], "900 K": [-626, -428, -232, -62]}, "seebeck_coefficient_by_axis_microvolt_per_K": {"a": {"300 K": [-516, -321, -146, -50], "600 K": [-635, -437, -247, -93], "900 K": [-699, -501, -305, -125]}, "c": {"300 K": [null, null, null, null], "600 K": [null, null, null, null], "900 K": [null, null, null, null]}}, "conductivity_over_relaxation_time_1e18_per_ohm_m_s": {"300 K": [0.019, 0.19, 1.6, 6.7], "600 K": [0.01, 0.1, 0.92, 5.2], "900 K": [0.0059, 0.059, 0.56, 3.9]}, "conductivity_over_relaxation_time_by_axis_1e18_per_ohm_m_s": {"a": {"300 K": [0.023, 0.22, 1.9, 8.7], "600 K": [0.013, 0.12, 1.1, 6.6], "900 K": [0.0074, 0.073, 0.7, 4.9]}, "c": {"300 K": [null, null, null, null], "600 K": [null, null, null, null], "900 K": [null, null, null, null]}}, "fermi_level_above_the_conduction_band_bottom_eV": {"300 K": [-0.09, -0.03, 0.05, 0.17], "600 K": [-0.26, -0.14, -0.02, 0.13], "900 K": [-0.47, -0.29, -0.11, 0.09]}, "conductivity_mass_in_electron_masses": {"300 K": [1.5, 1.5, 1.8, 4.2], "600 K": [2.7, 2.8, 3.0, 5.5], "900 K": [4.8, 4.8, 5.0, 7.3]}, "seebeck_mass_in_electron_masses": {"300 K": [1.2, 1.2, 1.2, 1.6], "600 K": [1.4, 1.4, 1.5, 1.6], "900 K": [1.6, 1.6, 1.6, 1.6]}, "highest_power_factor_over_relaxation_time_1e10_W_per_m_K2_s": {"300 K": 3.3, "600 K": 6.2, "900 K": 7.2}, "doping_at_that_power_factor_per_cm3": {"300 K": 8e+19, "600 K": 3e+20, "900 K": 4e+20}, "seebeck_coefficient_at_that_power_factor_microvolt_per_K": {"300 K": -157, "600 K": -172, "900 K": -187}, "gap_of_these_bands_eV": 4.85}, "structure": {"cell": {"a": 5.886, "c": 15.69}, "sites": [["Sr", "2a", 0, 0, 0.25], ["Sr", "2b", 0, 0, 0], ["Sr", "4f", "1/3", "2/3", 0.1374], ["Ta", "4f", "1/3", "2/3", 0.6548], ["O", "6h", 0.4496, 0.04, 0.25], ["O", "12i", 0.0823, 0.3505, 0.6029]], "relaxed_in": "r²SCAN", "starting_structure": "a calculated one from the Materials Project"}, "ground_state": {"method": "r²SCAN", "program": "dft", "energy_above_hull_meV_per_atom": 7, "magnetic_order": "none"}, "notes_on_the_results": {"notes": ["The bands have a gap of 4.85 eV, against a gap of 4.88 eV without spin–orbit coupling.", "The sums count the calculated bands' states within 1.2 eV of the band edges, with BoltzTraP2's limit on the Fermi function's argument (fd._FD_XMAX) set to 60. For the second set, our script finds the mean squared velocity at each energy in bins of 0.005 meV, on up to eight randomly shifted k-meshes.", "BoltzTraP2 interpolated the bands from 546 k-points that symmetry leaves distinct, and misses further points near the edges by about 2 meV. The crystal's lattice planes lie up to 15.7 Å apart, so each k-point near a band edge was put on a line of 16 across the zone, at right angles to those planes. As a check, the sums were repeated with lines of half as many, and with a Fourier series that is smoother from one line to the next, each time with other random shifts. That changes the given tables of Seebeck coefficients and conductivities by 5% or less, with a coefficient's size taken as at least 86 μV/K and at most 500. Any that it changes by over 5%, or doesn't give, is null, as is an axis's coefficient wherever its conductivity is. So is any mass or power factor that rests on one, or itself changes by over 10%, or whose best doping isn't settled.", "The remaining notes are on the crystal's structure and ground state.", "The crystal's relaxation began in space group P-1 with 30 atoms in the primitive cell, and ended within 0.03 Å of the higher symmetry of space group P6_3/m.", "The crystal lies 7 meV per atom above another structure of this formula, one from Alexandria in space group P2_1/c."]}, "run_times": {"this_property": ["r²SCAN+SOC single point with band energies, 2 runs (30 atoms, 24 k-points): 1.7 min (bands at 61 k-points) and 1.8 min (bands at 58 k-points) on 16 vCPUs (Intel Xeon).", "r²SCAN+SOC single point with band energies, 3 runs (30 atoms, 24 k-points): from 2.3 min (bands at 158 k-points) to 8.3 min (bands at 157 k-points) on 16 vCPUs (Intel Xeon), summing to 13 min.", "BoltzTraP2, band interpolation and Boltzmann transport, 3 runs (30 atoms, 33 bands): from 33 s (274 irreducible k-points) to 75 s (546 irreducible k-points) on 4 vCPUs (AMD EPYC), summing to 3.0 min.", "Together these used 4.6 vCPU-hours."]}}